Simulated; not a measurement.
{"formula": "Zn7V3O12(SO4)(OH)3", "space_group": "P6_3mc", "property": "band gap", "method": {"name": "HSE06, without phonons or spin–orbit coupling, but for the values that name the coupling", "program": "dft"}, "structure": {"cell": {"a": 12.736, "c": 5.167}, "sites": [["Zn", "2a", 0, 0, 0], ["Zn", "12d", 0.0791, 0.4254, 0.1825], ["V", "6c", 0.151, 0.849, 0.7075], ["H", "6c", 0.4362, 0.5638, 0.7956], ["S", "2b", "1/3", "2/3", 0.4263], ["O", "2b", "1/3", "2/3", 0.7067], ["O", "6c", 0.0743, 0.9257, 0.7498], ["O", "6c", 0.1916, 0.8084, 0.9961], ["O", "6c", 0.3965, 0.6035, 0.3221], ["O", "6c", 0.473, 0.527, 0.8981], ["O", "12d", 0.0674, 0.3468, 0.5277]], "relaxed_in": "r²SCAN", "starting_structure": "a calculated one from the Materials Project"}, "values": {"band_gap_eV": 4.33, "gap_type": "indirect, but nearly direct", "valence_top_at": "Γ", "conduction_bottom_at": "K", "least_direct_gap_eV": 4.35, "least_direct_gap_at": "Γ", "band_gap_with_spin_orbit_eV": 4.33}, "ground_state": {"method": "r²SCAN", "program": "dft", "energy_above_hull_meV_per_atom": 0, "band_gap_eV": 3.01, "magnetic_order": "none"}, "notes_on_the_results": {"notes": ["Spin–orbit coupling doesn't change the gap in r²SCAN on this structure, and so is taken not to change HSE06's."], "on_the_method": {"known_error": "In our tests on 35 oxides of early transition metals to which it gave over 4 eV, HSE06's gap was always wider than the measured one, mostly an edge of absorption, by 1.0 eV on average."}}, "run_times": {"this_property": ["HSE06 single point with band energies (66 atoms, 16 k-points, bands at 2 k-points): 92 s on 32 vCPUs (AMD EPYC).", "r²SCAN+SOC single point with band energies (66 atoms, 20 k-points, with a search for the band edges over many further k-points): 4.2 min on 16 vCPUs (AMD EPYC).", "Together these used 1.9 vCPU-hours.", "Of these, the runs added for a study of the band edges with spin–orbit coupling (methods run: r²SCAN+SOC) used 68 vCPU-minutes.", "A calculation may also rest on runs that weren't added for it."]}}